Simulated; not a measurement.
{"formula": "FeNiIrGa", "space_group": "F-43m", "property": "magnetic moments under pressure", "method": {"name": "r²SCAN, from cells of slightly less and more volume with the shape and atoms relaxed, at 0 K", "program": "dft", "known_error": "In our tests of r²SCAN on three strongly magnetic metals, the net moment's fall with pressure was within 12% of the measured one in two of them, but three times too small in YFe₂, and in 29 crystals whose d ln m/d ln V was 1 or more, another meta-GGA found no magnetic order in half, and typically differed by a factor of two in the rest."}, "notes": ["The values leave out spin–orbit coupling.", "The remaining notes are on the crystal's structure and ground state.", "r²SCAN puts the magnetic metals Cr, Fe and Co too low in energy beside many of their compounds, so one that has been made can seem unstable, most of all where that element is among its competing phases.", "r²SCAN can give a metal moments that are too large, or that the real one lacks, and can choose the wrong order."], "caution": "Some of these results are doubtful; see the notes after them.", "structure": {"cell": {"a": 5.899}, "sites": [["Fe", "4a", 0, 0, 0], ["Ni", "4c", 0.25, 0.25, 0.25], ["Ir", "4d", 0.75, 0.75, 0.75], ["Ga", "4b", 0.5, 0.5, 0.5]], "relaxed_in": "r²SCAN", "starting_structure": "a calculated one from the Alexandria database"}, "values": {"log_moment_slope_with_log_volume": 0.69, "hydrostatic_bulk_modulus_GPa": 212}, "ground_state": {"method": "r²SCAN", "program": "dft", "energy_above_hull_meV_per_atom": 32, "magnetic_order": "ferromagnetic"}, "notes_on_the_results": {"notes": ["With 2% less and more volume (steps of 0.02 in ln V), and the shape and atoms relaxed, in the same magnetic order, the pressure changes by +4.46 and −4.04 GPa, which is a bulk modulus of 212 GPa.", "The integral of the spin density's size, which is 1.11 μB per atom, changes by −1.30% when squeezed and by +1.46% when stretched, so d ln m/d ln V is 0.69. The net moment changes by −0.043 and +0.051 μB per formula unit.", "In this method a strain lowers the structure's energy, so it is mechanically unstable, and these results are for it with its symmetry kept.", "The remaining notes are on the crystal's structure and ground state.", "The search of magnetic orders also led to another form, with space group I-4m2 and 12.84 Å³ per atom, which is 9 meV per atom lower, and which the energy above the hull doesn't count."]}, "run_times": {"this_property": ["r²SCAN relaxation in a fixed cell, 3 runs (4 atoms, 16×16×16 k-mesh, spin-polarised, 1 step): 7 to 17 s each on 16 vCPUs, summing to 35 s."]}}